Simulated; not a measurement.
{"formula": "LiI", "space_group": "Fm-3m", "property": "the elastic constants, and the bulk, shear and Young's moduli", "method": {"name": "small strains, starting from the crystal as relaxed in r²SCAN+D3", "program": "our DFT code", "run_in": "r²SCAN+D3", "as_run": ["Our DFT code strained the relaxed crystal, in r²SCAN+D3."], "in_general": "The cell is strained slightly along each independent direction, its atoms are relaxed, and the elastic constants are read from the stresses, in the ground state's own method and magnetic order. The moduli are Hill's means for a dense polycrystal at 0 K. They say how a perfect crystal gives at first, and nothing of when it yields or breaks. Our DFT code, VASP or ABINIT gives the forces and stresses, and our own scripts fit the constants to them. Outside our DFT code they also relax the atoms, and they correct VASP's stress for its cutoff."}, "notes": ["Our DFT code strained the relaxed crystal, in r²SCAN+D3."], "structure": {"cell": {"a": 5.95}, "sites": [["Li", "4a", 0, 0, 0], ["I", "4b", 0.5, 0.5, 0.5]], "relaxed_in": "r²SCAN+D3", "starting_structure": "a measured one from the Crystallography Open Database"}, "values": {"bulk_modulus_in_GPa": 23, "shear_modulus_in_GPa": 16, "Young's_modulus_in_GPa": 38}, "notes_on_the_results": {"notes": ["Elastic constants in GPa (atoms relaxed under strains of about 1%): C₁₁ = 41.1, C₁₂ = 13.5, C₄₄ = 16.8.", "A polycrystal, by Hill's mean: bulk modulus 22.7 GPa, shear modulus 15.5 GPa, Young's modulus 37.9 GPa, Poisson's ratio 0.22."]}, "run_times": {"this_calculation": ["Our DFT code, r²SCAN+D3 relaxation in a fixed cell for the elastic constants, 2 runs (2 atoms, 7×7×7 k-mesh, 1 step): 2 to 3 s each on 4 vCPUs (Intel Xeon)."]}}